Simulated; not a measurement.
{"material": "amorphous SiO₂/largely crystalline HfO₂ with an oxide layer of 50% W and 50% Yb, at 10.9×10¹⁴ cations/cm²", "family": "thinner and thicker dipole layers between amorphous silica and largely crystalline hafnia", "design": {"dopant": "Yb", "codopant": "W", "share": 50, "cations": 12}, "added_cations_1e14_per_cm2": {"W": 5.44, "Yb": 5.44}, "method": "Learned potentials made this structure. NEP89 quenched the two films, and PET-MAD relaxed them, and then, with every mass set to 25 u, melted the middle of the stack at 5000 K, held it at 3200 K for 4.5 ps, cooled it to 1400 K in 9 ps and then to 100 K, and relaxed it. r²SCAN in VASP at 420 eV (PAW, Γ point, dipole correction) then relaxed it for up to 12 steps, towards 0.12 eV/Å. Atoms tagged 0 stayed where the potentials put them, and those tagged 2 moved as one body. A threshold shift is the vacuum step of a blank, which is the same stack with a layer of HfO₂, less this stack's. The learned potential is poor for open 4f shells, so it melted Lu in place of Yb, and only the DFT relaxation tells the two apart. There Yb is trivalent, with its 4f electrons held in the core, so their levels are left out of the gap. Our DFT code has no PAW file of Eu, Gd or Yb with 4f in the core, so VASP calculated these cells. The undoped ones are our DFT code's. The blank's layer has as many cations as this one. What HSE06 adds to the blank is taken from a blank with eight. No cell was tested for whether bonds still join the silica to the hafnia.", "check_against_measurements": "At this dose the method failed its check. With La, Al and Y, mean shifts from the blank were 0.37 V off, where predicting no shift gives 0.29, though the three came out in the measured order. From the stack with no layer, which wasn't the check's zero, they were 0.20 V off. The measured values were interpolated or scaled from other doses, and the other elements and quantities are unchecked at this one. No measured shift was compared for W. No measured shift was compared for Yb.", "limits": "There is no silicon channel, gate metal or fixed charge, and the layer was put at the interface by hand. The potentials have no explicit long-range electrostatics. PET-MAD's energies favour large dipoles more than r²SCAN's do, so it probably exaggerates differences between layers. The slab's free faces can set its gap. The melt's height is fixed by an assumed volume for each oxide, which the added thickness mostly repeats.", "note": "This is one small glass. Its step scatters from glass to glass by 0.6 to 1.2 V, depending on the layer, so only the mean of many is a prediction. A state's shares are of its weight inside VASP's PAW spheres, and another division would give other shares.", "zero_of_the_shifts": "The blank only adds HfO₂ to HfO₂, which should shift nothing, yet its vacuum step lies 0.41 ± 0.05 V from that of the stack with no layer, for an unknown cause. So the zero of these shifts is unsure by about that much, and those from the blank were mostly more negative than the measured ones. This layer's mean shift is negative from the blank and positive from the stack with no layer, so the calculation doesn't show which way it moves a threshold.", "threshold_shift_of_all_cells_V": {"mean": -0.281, "standard_error": 0.092, "cells": 128, "mean_from_the_stack_with_no_layer": 0.129}, "r2SCAN": {"vacuum_step_hafnia_less_silica_eV": -0.453, "slab_gap_eV": 3.016, "highest_filled_state_shares": {"O": 0.91, "Si": 0.0, "Hf": 0.06, "Yb": 0.03, "W": 0.0}, "lowest_empty_state_shares": {"O": 0.21, "Si": 0.0, "Hf": 0.07, "Yb": 0.04, "W": 0.67}, "threshold_shift_V": -0.894, "largest_force_left_eV_per_angstrom": 0.078, "dopants": {"W": {"effective_coordination_number": 4.54, "oxygen_bond_angstrom": 1.835, "share_of_its_oxygens_on_Si": 0.17, "share_of_its_oxygens_on_Hf": 0.45}, "Yb": {"effective_coordination_number": 5.63, "oxygen_bond_angstrom": 2.218, "share_of_its_oxygens_on_Si": 0.15, "share_of_its_oxygens_on_Hf": 0.52}}, "Si_O_Si_bridges": 43, "oxygens_on_one_Si": 9, "O_O_bonds": 0}, "HSE06_on_that_structure": {"slab_gap_eV": 4.042}, "structure_from_the_learned_potentials": {"cell_angstrom": [10.5, 10.5, 31.0], "elements": "O Si Si Si O O O Si O O O O O O O Si O O Si Si O O Si O O Si O O Si O Si O Si O Si O O O Si O O O O O Si Si O O O Si O O O O Si O O Si O O O O O Si O Si O Si Si Si O O O O Hf O O O Hf Hf O Hf O Hf Hf O O Hf O O O O Hf O O O O Hf Hf O O O Hf O O Hf O O O O Hf O Hf Hf O O Hf Hf Hf O O O O O O O O O Hf O O Hf Hf Hf Hf O O O O Hf O O O O O O O Yb O W O O W O O O O O O W Yb O O O O O W O O W O O O W Yb O Yb O O O Yb Yb O", "tags": "000101011001010100111011011100010111100000010000100101010111101011000101121212111112222212121112122222221121222112121211212212111121221211222111111111111111111111111111111111111111111", "positions_angstrom": [[7.743, 0.365, 5.357], [9.655, 6.299, 7.976], [7.18, 1.645, 6.232], [7.354, 4.861, 12.4], [1.966, 5.513, 5.559], [2.739, 3.837, 9.538], [10.245, 7.582, 7.191], [1.91, 9.135, 10.052], [0.863, 10.32, 10.478], [6.762, 8.245, 5.162], [7.498, 1.3, 7.81], [7.915, 8.824, 12.456], [8.402, 5.485, 7.325], [5.141, 10.077, 12.452], [0.429, 5.288, 7.897], [10.09, 7.514, 10.54], [3.124, 0.401, 6.583], [3.268, 7.054, 7.321], [8.766, 7.581, 13.145], [2.82, 3.402, 11.092], [6.309, 5.283, 11.24], [9.973, 4.476, 5.606], [5.635, 6.692, 10.778], [4.812, 7.377, 11.994], [5.882, 6.712, 7.15], [8.803, 2.264, 11.704], [6.821, 7.695, 10.349], [7.135, 10.201, 9.957], [1.796, 0.036, 7.453], [5.55, 1.588, 6.033], [4.544, 6.226, 7.908], [1.139, 7.726, 10.196], [3.195, 3.532, 8.0], [9.394, 6.446, 9.552], [1.096, 1.64, 12.719], [9.223, 8.851, 10.256], [2.404, 2.13, 20.555], [1.057, 1.199, 8.348], [6.973, 10.341, 8.359], [4.412, 6.795, 5.023], [4.245, 4.676, 7.526], [9.366, 8.758, 5.171], [4.045, 2.17, 8.108], [4.1, 2.693, 11.686], [7.913, 9.271, 5.752], [8.308, 4.665, 5.928], [7.144, 5.593, 5.124], [2.264, 9.379, 8.499], [9.981, 1.738, 12.751], [2.872, 6.86, 5.744], [5.365, 10.351, 8.001], [4.686, 6.417, 9.503], [7.734, 9.245, 7.4], [3.213, 9.139, 10.957], [6.051, 6.814, 5.538], [9.582, 1.894, 10.241], [7.751, 3.126, 5.902], [7.713, 8.957, 10.822], [1.523, 6.472, 14.179], [9.391, 7.927, 14.596], [9.939, 7.134, 12.096], [1.903, 3.441, 6.988], [8.562, 3.906, 11.878], [0.908, 4.65, 6.465], [2.224, 4.641, 12.005], [4.148, 8.857, 12.253], [0.64, 10.018, 6.482], [0.274, 8.526, 5.991], [4.538, 0.976, 7.151], [0.548, 1.284, 9.898], [1.712, 7.989, 5.353], [6.428, 4.119, 13.589], [2.509, 8.5, 19.462], [2.131, 5.784, 24.156], [9.192, 2.897, 22.001], [10.104, 2.289, 23.949], [0.148, 9.257, 20.372], [2.132, 9.285, 24.158], [4.155, 1.981, 21.891], [3.91, 5.685, 21.537], [5.905, 0.556, 22.268], [0.168, 5.988, 21.654], [5.618, 4.169, 16.681], [3.598, 9.284, 25.556], [6.262, 0.541, 24.454], [7.377, 2.292, 24.157], [4.85, 5.79, 23.972], [6.262, 7.538, 24.454], [3.628, 7.801, 21.797], [4.893, 0.538, 25.929], [5.453, 6.529, 15.177], [7.708, 4.041, 25.973], [9.468, 9.626, 21.996], [3.66, 3.88, 22.21], [3.814, 5.422, 19.426], [7.375, 9.29, 24.159], [7.57, 4.253, 18.546], [3.598, 2.283, 25.556], [8.854, 2.289, 25.537], [10.147, 7.539, 25.904], [7.706, 0.542, 25.972], [10.103, 5.788, 23.949], [3.596, 5.784, 25.554], [4.849, 9.289, 23.973], [9.028, 7.373, 21.879], [4.053, 9.252, 18.204], [2.45, 7.533, 25.972], [8.593, 0.919, 22.126], [2.45, 4.034, 25.972], [4.893, 7.535, 25.929], [1.018, 0.534, 24.437], [1.508, 2.175, 11.078], [2.291, 6.6, 18.836], [1.018, 4.034, 24.434], [0.39, 4.031, 22.315], [2.449, 0.533, 25.977], [8.979, 2.594, 18.063], [8.854, 5.788, 25.536], [1.976, 9.167, 21.402], [7.638, 4.054, 22.435], [10.148, 4.036, 25.905], [7.718, 6.798, 19.651], [10.145, 0.538, 25.904], [4.893, 4.037, 25.93], [1.967, 5.856, 20.817], [4.85, 2.291, 23.973], [1.008, 7.708, 22.405], [5.277, 9.511, 19.79], [5.11, 9.165, 21.768], [10.499, 6.656, 19.492], [2.132, 2.282, 24.158], [9.258, 8.444, 19.167], [1.017, 7.535, 24.434], [8.853, 9.288, 25.537], [7.462, 6.022, 21.658], [7.376, 5.789, 24.157], [3.769, 1.02, 14.621], [6.294, 7.572, 22.344], [7.708, 7.538, 25.971], [6.262, 4.04, 24.455], [10.103, 9.288, 23.949], [6.225, 1.784, 15.05], [3.456, 0.002, 21.756], [5.315, 2.349, 20.341], [7.408, 9.82, 15.694], [1.728, 0.188, 12.954], [1.543, 6.469, 16.946], [9.557, 9.984, 15.732], [3.284, 4.732, 14.907], [2.221, 1.983, 18.805], [9.684, 9.538, 17.669], [5.289, 0.03, 17.122], [6.766, 0.809, 16.416], [3.119, 9.18, 16.11], [9.146, 4.919, 20.625], [3.353, 3.118, 18.081], [8.722, 1.455, 16.371], [8.848, 2.283, 20.037], [3.254, 8.67, 13.648], [1.836, 4.681, 13.902], [5.485, 1.573, 12.894], [0.3, 4.351, 14.792], [7.984, 5.246, 15.718], [7.075, 1.609, 18.176], [1.064, 0.21, 15.426], [7.397, 1.616, 12.008], [8.87, 5.561, 18.792], [2.76, 0.363, 18.352], [5.784, 5.272, 20.853], [2.621, 10.236, 14.668], [0.79, 0.144, 22.327], [1.826, 2.725, 13.608], [7.842, 6.218, 13.165], [6.314, 4.993, 15.294], [10.224, 6.136, 15.834], [8.976, 6.909, 17.53], [7.072, 0.924, 20.365], [8.068, 9.534, 20.352], [3.958, 7.335, 17.662], [0.508, 2.137, 18.275], [5.322, 4.025, 18.972], [3.267, 7.013, 15.608], [9.914, 4.455, 17.684]]}, "structure_after_r2SCAN": {"cell_angstrom": [10.5, 10.5, 31.0], "elements": "O Si Si Si O O O Si O O O O O O O Si O O Si Si O O Si O O Si O O Si O Si O Si O Si O O O Si O O O O O Si Si O O O Si O O O O Si O O Si O O O O O Si O Si O Si Si Si O O O O Hf O O O Hf Hf O Hf O Hf Hf O O Hf O O O O Hf O O O O Hf Hf O O O Hf O O Hf O O O O Hf O Hf Hf O O Hf Hf Hf O O O O O O O O O Hf O O Hf Hf Hf Hf O O O O Hf O O O O O O O Yb O W O O W O O O O O O W Yb O O O O O W O O W O O O W Yb O Yb O O O Yb Yb O", "tags": "000101011001010100111011011100010111100000010000100101010111101011000101121212111112222212121112122222221121222112121211212212111121221211222111111111111111111111111111111111111111111", "positions_angstrom": [[7.743, 0.365, 5.357], [9.655, 6.299, 7.976], [7.18, 1.645, 6.232], [7.354, 4.785, 12.31], [1.966, 5.513, 5.559], [2.72, 3.827, 9.521], [10.245, 7.582, 7.191], [1.933, 9.101, 10.049], [0.878, 10.281, 10.469], [6.762, 8.245, 5.162], [7.498, 1.3, 7.81], [7.922, 8.75, 12.428], [8.402, 5.485, 7.325], [5.176, 10.034, 12.392], [0.429, 5.288, 7.897], [10.11, 7.493, 10.529], [3.124, 0.401, 6.583], [3.268, 7.054, 7.321], [8.76, 7.497, 13.107], [2.81, 3.35, 11.058], [6.362, 5.24, 11.116], [9.973, 4.476, 5.606], [5.682, 6.664, 10.729], [4.886, 7.33, 11.969], [5.882, 6.712, 7.15], [8.818, 2.193, 11.688], [6.848, 7.68, 10.28], [7.156, 10.186, 9.945], [1.796, 0.036, 7.453], [5.55, 1.588, 6.033], [4.544, 6.226, 7.908], [1.155, 7.694, 10.169], [3.195, 3.532, 8.0], [9.396, 6.431, 9.546], [1.125, 1.556, 12.688], [9.248, 8.837, 10.244], [2.397, 1.953, 20.398], [1.057, 1.199, 8.348], [6.973, 10.341, 8.359], [4.412, 6.795, 5.023], [4.245, 4.676, 7.526], [9.366, 8.758, 5.171], [4.045, 2.17, 8.108], [4.104, 2.639, 11.616], [7.913, 9.271, 5.752], [8.308, 4.665, 5.928], [7.144, 5.593, 5.124], [2.264, 9.379, 8.499], [10.011, 1.663, 12.718], [2.872, 6.86, 5.744], [5.365, 10.351, 8.001], [4.681, 6.422, 9.49], [7.734, 9.245, 7.4], [3.257, 9.071, 10.916], [6.051, 6.814, 5.538], [9.579, 1.836, 10.223], [7.751, 3.126, 5.902], [7.73, 8.932, 10.801], [1.533, 6.389, 14.115], [9.4, 7.814, 14.552], [9.959, 7.089, 12.073], [1.903, 3.441, 6.988], [8.575, 3.831, 11.824], [0.908, 4.65, 6.465], [2.209, 4.591, 11.948], [4.196, 8.799, 12.214], [0.64, 10.018, 6.482], [0.274, 8.526, 5.991], [4.538, 0.976, 7.151], [0.549, 1.243, 9.892], [1.712, 7.989, 5.353], [6.388, 4.033, 13.444], [2.535, 8.374, 19.295], [2.136, 5.616, 23.943], [9.229, 2.717, 21.807], [10.109, 2.121, 23.736], [0.162, 9.095, 20.19], [2.137, 9.117, 23.946], [4.158, 1.813, 21.696], [3.942, 5.534, 21.38], [5.918, 0.382, 22.082], [0.199, 5.819, 21.46], [5.596, 4.087, 16.595], [3.602, 9.115, 25.343], [6.267, 0.372, 24.241], [7.382, 2.123, 23.944], [4.854, 5.621, 23.759], [6.267, 7.37, 24.242], [3.638, 7.653, 21.604], [4.897, 0.369, 25.716], [5.488, 6.451, 15.07], [7.713, 3.872, 25.76], [9.484, 9.467, 21.807], [3.684, 3.714, 21.996], [3.884, 5.328, 19.284], [7.379, 9.122, 23.946], [7.594, 4.072, 18.397], [3.602, 2.115, 25.343], [8.859, 2.12, 25.324], [10.152, 7.371, 25.691], [7.711, 0.373, 25.759], [10.108, 5.62, 23.736], [3.601, 5.615, 25.341], [4.854, 9.121, 23.76], [9.047, 7.196, 21.663], [4.091, 9.117, 18.078], [2.454, 7.365, 25.759], [8.607, 0.754, 21.938], [2.454, 3.866, 25.759], [4.898, 7.367, 25.716], [1.023, 0.366, 24.224], [1.518, 2.122, 11.046], [2.344, 6.47, 18.698], [1.022, 3.865, 24.221], [0.409, 3.865, 22.119], [2.454, 0.365, 25.764], [9.0, 2.448, 17.898], [8.859, 5.619, 25.324], [1.991, 9.012, 21.229], [7.698, 3.884, 22.26], [10.153, 3.867, 25.692], [7.698, 6.627, 19.477], [10.15, 0.37, 25.692], [4.898, 3.869, 25.717], [2.0, 5.699, 20.646], [4.855, 2.122, 23.76], [1.011, 7.544, 22.203], [5.319, 9.403, 19.631], [5.124, 9.004, 21.594], [10.522, 6.496, 19.334], [2.137, 2.114, 23.945], [9.258, 8.292, 19.017], [1.022, 7.366, 24.221], [8.858, 9.12, 25.324], [7.48, 5.844, 21.501], [7.381, 5.621, 23.944], [3.79, 0.932, 14.589], [6.298, 7.402, 22.147], [7.712, 7.37, 25.758], [6.267, 3.871, 24.242], [10.108, 9.12, 23.736], [6.201, 1.806, 14.973], [3.473, -0.163, 21.566], [5.331, 2.169, 20.171], [7.424, 9.774, 15.385], [1.748, 0.095, 12.894], [1.583, 6.337, 16.83], [9.558, 9.893, 15.603], [3.347, 4.66, 14.826], [2.234, 1.85, 18.633], [9.547, 9.469, 17.547], [5.336, -0.17, 16.937], [6.777, 0.702, 16.247], [3.087, 9.046, 16.039], [9.169, 4.745, 20.455], [3.364, 3.025, 17.952], [8.73, 1.355, 16.19], [8.868, 2.117, 19.854], [3.292, 8.588, 13.587], [1.861, 4.6, 13.846], [5.487, 1.542, 12.856], [0.32, 4.232, 14.728], [7.989, 5.112, 15.593], [7.101, 1.44, 18.015], [1.069, 0.152, 15.371], [7.423, 1.53, 12.008], [8.888, 5.414, 18.651], [2.828, 0.242, 18.165], [5.818, 5.08, 20.732], [2.629, 10.145, 14.621], [0.799, -0.02, 22.135], [1.889, 2.637, 13.547], [7.845, 6.133, 13.085], [6.299, 4.879, 15.189], [10.244, 6.01, 15.757], [9.012, 6.797, 17.39], [7.085, 0.749, 20.196], [8.072, 9.352, 20.208], [4.003, 7.212, 17.529], [0.514, 2.001, 18.088], [5.355, 3.882, 18.853], [3.305, 6.908, 15.515], [9.91, 4.312, 17.5]]}, "run_times": ["melt and quench of 2 cells with the learned potential PET-MAD, 64 runs (183 atoms): 2,363 to 5,221 s each on 4 vCPUs (AMD EPYC, Intel Xeon).", "r²SCAN relaxation in VASP, 128 runs (183 atoms): 1,918 to 6,652 s each on 16 vCPUs (AMD EPYC, Intel Xeon).", "HSE06 single point in VASP, 4 runs (183 atoms): 1,917 to 3,871 s each on 16 vCPUs (AMD EPYC)."]}